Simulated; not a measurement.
{"formula": "Y2FeNi3Ge4", "space_group": "P-4m2", "property": "relaxed structure and formation energy", "method": {"name": "r²SCAN", "program": "dft", "known_error": "On magnetic metals in our tests, it missed measured formation enthalpies by 0.08 eV per atom and volumes by 2% on average. Its competing phases and elements may have used any of our builds. Put on one zero, their energies agreed within 0.13 meV per atom in nine of ten, but about one magnetic run in fifty ended in another state."}, "notes": ["A learned potential took the relaxation's first steps, and DFT finished it. No distortion of lower symmetry was looked for, except any that an order of spins or orbitals brings, so the crystal may be unstable against one.", "The hull is built from a list of measured and predicted phases of these elements, in the same method. Most of those were relaxed by a learned potential and then loosely by DFT, which in a few left the potential's cell as it was.", "In our tests the cohesive energies of 22 transition metals missed by 0.4 eV per atom on average, and a compound carries its elements' errors in proportion.", "The states at the Fermi level are averaged over about 0.1 eV.", "A label such as Ni1 counts that element's sites, in the structure's order.", "Our list of phases has no other structure of this formula, so none was compared.", "r²SCAN puts the magnetic metals Cr, Fe and Co too low in energy beside many of their compounds, so one that has been made can seem unstable, most of all where that element is among its competing phases. In our tests, the formation energies of CoSb, Co₂P, Zr₂Co, HfCo₂, FeGe, FeSi and Cr₃Si lay about 0.1 to 0.2 eV per atom above measured ones, but those of Pt's alloys with Cr or Fe (CrPt₃, FePt, FePt₃ and Fe₃Pt) lay about as far below.", "r²SCAN can give a metal moments that are too large, or that the real one lacks, and can choose the wrong order."], "values": {"formation_energy_eV_per_atom": -0.637, "energy_above_hull_meV_per_atom": 20, "cohesive_energy_eV_per_atom": 4.88, "band_gap_eV": 0.0, "states_at_fermi_level_per_eV_per_atom": 0.4, "unenhanced_sommerfeld_coefficient_mJ_per_K2_per_mol_of_atoms": 0.95, "density_g_per_cm3": 7.27, "volume_Å3_per_atom": 16.0, "magnetic_order": "antiferromagnetic", "kind_of_order_is_decided_in_this_method": true, "net_moment_μB_per_formula_unit": 0.0, "dimensions_of_bonding": 3, "is_polar": false, "nearest_neighbours_Å": {"Ni–Ge": 2.35, "Fe–Ge": 2.42, "Y–Ge": 3.08}, "neighbours": {"Y": "8 Ge (4 at 3.08 and 4 at 3.15 Å), 6 Ni (4 at 3.10 and 2 at 3.20 Å) and 2 Fe at 3.20 Å", "Fe": "4 Ge at 2.42 Å, 4 Ni at 2.85 Å and 4 Y at 3.20 Å", "Ni1": "4 Ge at 2.42 Å, 4 Fe at 2.85 Å and 4 Y at 3.20 Å", "Ni2": "5 Ge (1 at 2.35 and 4 at 2.36 Å) and 4 Y at 3.10 Å", "Ge1 and Ge2": "4 Ni at 2.36 Å, 4 Ge at 2.85 Å and 4 Y at 3.15 Å [distorted cuboctahedron]", "Ge3": "3 Ni (1 at 2.35 and 2 at 2.42 Å), 2 Fe at 2.42 Å and 4 Y at 3.08 Å"}, "shortest_distances_of_other_pairs_Å": {"Ni–Ni": 3.76}, "lowest_mixture_of_other_formulas": [{"formula": "YNi2Ge2", "space_group": "I4/mmm", "share_of_atoms": 0.556, "formation_energy_eV_per_atom": -0.717, "structure_is_from": "the Materials Project"}, {"formula": "YNiGe2", "space_group": "Cmcm", "share_of_atoms": 0.311, "formation_energy_eV_per_atom": -0.745, "structure_is_from": "the Materials Project"}, {"formula": "Fe9Ge", "space_group": "C2/m", "share_of_atoms": 0.111, "formation_energy_eV_per_atom": -0.05, "structure_is_by_analogy": true}, {"formula": "YGe", "space_group": "Cmcm", "share_of_atoms": 0.022, "formation_energy_eV_per_atom": -0.977, "structure_is_from": "the Materials Project"}], "energy_above_that_mixture_meV_per_atom": 20}, "structure": {"cell": {"a": 4.037, "c": 9.815}, "sites": [["Y", "2g", 0, 0.5, 0.253], ["Fe", "1a", 0, 0, 0], ["Ni", "1b", 0.5, 0.5, 0], ["Ni", "2g", 0, 0.5, 0.6243], ["Ge", "1c", 0.5, 0.5, 0.5], ["Ge", "1d", 0, 0, 0.5], ["Ge", "2g", 0, 0.5, 0.8641]], "relaxed_in": "r²SCAN", "before_relaxation": {"source": "a calculated one from the Alexandria database", "space_group": "P-4m2", "cell": {"a": 4.032, "c": 9.876}, "sites": [["Y", "2g", 0, 0.5, 0.2517], ["Fe", "1a", 0, 0, 0], ["Ni", "1b", 0.5, 0.5, 0], ["Ni", "2g", 0, 0.5, 0.6305], ["Ge", "1c", 0.5, 0.5, 0.5], ["Ge", "1d", 0, 0, 0.5], ["Ge", "2g", 0, 0.5, 0.8697]]}}, "notes_on_the_results": {"notes": ["The formation energy is relative to hcp Y (ferromagnetic in r²SCAN, unlike the real metal; the moments lower that metal by about 40 meV per Y atom), ferromagnetic bcc Fe, ferromagnetic fcc Ni and diamond Ge."]}, "run_times": {"relaxation_and_ground_state": ["The learned potential PET-OMat, first guess at the structure, which DFT may not use (10 atoms): 11 s on 4 vCPUs (AMD EPYC).", "r²SCAN single point, 6 runs (10 atoms): from 15 s (64 k-points, spin-polarised) to 27 s (392 k-points, spin-polarised, light settings) on 4 vCPUs (AMD EPYC), summing to 2.2 min.", "r²SCAN single point, 8 runs (spin-polarised): from 17 s (10 atoms, 576 k-points) to 62 s (40 atoms, 98 k-points, light settings) on 16 vCPUs (AMD EPYC), summing to 4.0 min.", "r²SCAN relaxation, 2 runs (spin-polarised): 24 s (10 atoms, 256 k-points, 5 steps) and 38 s (20 atoms, 128 k-points, 4 steps) on 16 vCPUs (AMD EPYC).", "r²SCAN single point with band energies (20 atoms, 288 k-points, bands at 88 k-points, spin-polarised): 55 s on 16 vCPUs (AMD EPYC).", "Together these used 1.7 vCPU-hours."]}}